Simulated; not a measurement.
{"series": "N(CH3)2* → CH3NCH2* + H*, on the clean faces of conductors", "what_changes": "the face", "about": "These values are gathered from the members' own records, and the series may have further members that aren't given here. A pair of members is compared in the methods that have both. The methods disagree on it if two put it in opposite orders, each by more than any stated margin, and it's otherwise too close to tell if one is within that margin. Signs are counted likewise. A percentage is null where the mean size is within the margin. Agreement between methods doesn't show that they're right.", "quantities": [{"quantity": "the reaction's energy, in eV", "methods_and_checks": ["Plane-wave PAW DFT. rev-vdW-DF2 made the structures and vibrations, from starts that learned potentials proposed, and r²SCAN+rVV10, optB88-vdW and RPBE are single points on those structures. optB88-vdW is close kin to rev-vdW-DF2, so their agreement shows little, and RPBE has no dispersion, so it binds large fragments too weakly. A star marks what is adsorbed. Each fragment is alone in its cell on a clean face, where a film that grows is crowded and rough. Energies are electronic, with no zero-point energy unless they say so. Against 9 binding energies of H, O and small molecules on Ru, Rh and Ir, derived from measurements, the mean absolute error was 0.33 eV (29% of the mean size) in rev-vdW-DF2, 0.49 (43%) in r²SCAN+rVV10, 0.33 (29%) in optB88-vdW and 0.29 (25%) in RPBE. In rev-vdW-DF2, all of them were too strong. RPBE's error is mostly that of NH₃ and two alkanes, which it binds too weakly or not at all. In rev-vdW-DF2, 7 differences between them of over 0.2 eV (0.61 on average) were 25% off, and 100% had the right sign. So rev-vdW-DF2 missed our pass mark (0.2 eV and 25%, with differences under 50% off and 85% right in sign). Trends between faces are barely tested. No measured case had a halogen, a precursor or a large ligand, or was on Mo or a compound."], "members": [{"member": "Al₃Sc(111)", "rev-vdW-DF2": -0.46, "r²SCAN+rVV10": -0.55, "optB88-vdW": -0.45, "RPBE": -0.24}, {"member": "Al₃Ta(110)", "rev-vdW-DF2": 0.98, "r²SCAN+rVV10": 1.06, "optB88-vdW": 0.98}, {"member": "Al₃Ti(110)", "rev-vdW-DF2": 0.84, "r²SCAN+rVV10": 0.94, "optB88-vdW": 0.82, "RPBE": 1.16}, {"member": "C49-TiSi₂(021)", "rev-vdW-DF2": 0.35, "r²SCAN+rVV10": 0.28, "optB88-vdW": 0.37, "RPBE": 0.43}, {"member": "C54-TiSi₂(111)", "rev-vdW-DF2": 0.12, "r²SCAN+rVV10": 0.12, "optB88-vdW": 0.15, "RPBE": 0.31}, {"member": "C54-TiSi₂(131)", "rev-vdW-DF2": -0.03, "r²SCAN+rVV10": -0.08, "optB88-vdW": 0.04, "RPBE": 0.3}, {"member": "CoAl(110)", "rev-vdW-DF2": -0.84, "r²SCAN+rVV10": -1.0, "optB88-vdW": -0.68, "RPBE": -0.7}, {"member": "CoSi(100)", "rev-vdW-DF2": 0.25, "r²SCAN+rVV10": 0.19, "optB88-vdW": 0.32, "RPBE": 0.37}, {"member": "CoSi₂(110)", "rev-vdW-DF2": 0.29, "r²SCAN+rVV10": 0.25, "optB88-vdW": 0.23, "RPBE": 0.12}, {"member": "CoSi₂(111)", "rev-vdW-DF2": 0.3, "r²SCAN+rVV10": 0.22, "optB88-vdW": 0.34, "RPBE": 0.37}, {"member": "CsCl-type RuSi(110)", "rev-vdW-DF2": 0.12, "r²SCAN+rVV10": 0.13, "optB88-vdW": 0.24, "RPBE": 0.3}, {"member": "Cu(111)", "rev-vdW-DF2": 0.18, "r²SCAN+rVV10": 0.2, "optB88-vdW": 0.19, "RPBE": 0.04}, {"member": "D0₂₃-ZrAl₃(110)", "rev-vdW-DF2": 0.98, "r²SCAN+rVV10": 1.07, "optB88-vdW": 0.95}, {"member": "HfN(100)", "rev-vdW-DF2": 0.17, "r²SCAN+rVV10": -0.11, "optB88-vdW": 0.03, "RPBE": 0.11}, {"member": "HfSi(210)", "rev-vdW-DF2": 0.18, "r²SCAN+rVV10": 0.19, "optB88-vdW": 0.33, "RPBE": 0.66}, {"member": "Ir(111)", "rev-vdW-DF2": -0.54, "r²SCAN+rVV10": -0.6, "optB88-vdW": -0.48, "RPBE": -0.46}, {"member": "IrAl(110)", "rev-vdW-DF2": -0.54, "r²SCAN+rVV10": -0.62, "optB88-vdW": -0.45, "RPBE": -0.44}, {"member": "IrSi(011)", "rev-vdW-DF2": 0.29, "r²SCAN+rVV10": 0.13, "optB88-vdW": 0.44, "RPBE": 0.53}, {"member": "MnP-type RhSi(011)", "rev-vdW-DF2": 0.55, "r²SCAN+rVV10": 0.54, "optB88-vdW": 0.55, "RPBE": 0.61}, {"member": "Mo(110)", "rev-vdW-DF2": -0.8, "r²SCAN+rVV10": -0.91, "optB88-vdW": -0.7, "RPBE": -0.68}, {"member": "Mo(111)", "rev-vdW-DF2": -0.3, "r²SCAN+rVV10": -0.33, "optB88-vdW": -0.26, "RPBE": -0.24}, {"member": "Mo(321)", "rev-vdW-DF2": -0.34, "r²SCAN+rVV10": -0.45, "optB88-vdW": -0.24, "RPBE": -0.16}, {"member": "Mo₃Si(110)", "rev-vdW-DF2": 0.37, "r²SCAN+rVV10": 0.41, "optB88-vdW": 0.44, "RPBE": 0.55}, {"member": "Mo₅Si₃(110)", "rev-vdW-DF2": -0.28, "r²SCAN+rVV10": -0.34, "optB88-vdW": -0.23, "RPBE": -0.11}, {"member": "NbSi₂(10-12)", "rev-vdW-DF2": 0.27, "r²SCAN+rVV10": 0.28, "optB88-vdW": 0.28, "RPBE": 0.38}, {"member": "NiAl(100)", "rev-vdW-DF2": -0.5, "r²SCAN+rVV10": -0.53, "optB88-vdW": -0.57, "RPBE": -0.38}, {"member": "NiAl(110)", "rev-vdW-DF2": 0.19, "r²SCAN+rVV10": 0.04, "optB88-vdW": 0.27, "RPBE": 0.37}, {"member": "NiSi(010)", "rev-vdW-DF2": -0.46, "r²SCAN+rVV10": -0.68, "optB88-vdW": -0.45, "RPBE": -0.48}, {"member": "NiSi(111)", "rev-vdW-DF2": -0.59, "r²SCAN+rVV10": -0.76, "optB88-vdW": -0.54, "RPBE": -0.34}, {"member": "NiSi₂(111)", "rev-vdW-DF2": 0.59, "r²SCAN+rVV10": 0.58, "optB88-vdW": 0.56, "RPBE": 0.62}, {"member": "Ni₂Al₃(10-11)", "rev-vdW-DF2": -0.18, "r²SCAN+rVV10": -0.17, "optB88-vdW": -0.26, "RPBE": -0.09}, {"member": "Pt(111)", "rev-vdW-DF2": -0.47, "r²SCAN+rVV10": -0.62, "optB88-vdW": -0.36, "RPBE": -0.33}, {"member": "PtSi(011)", "rev-vdW-DF2": 0.02, "r²SCAN+rVV10": -0.12, "optB88-vdW": 0.04, "RPBE": 0.0}, {"member": "Rh(111)", "rev-vdW-DF2": -0.31, "r²SCAN+rVV10": -0.35, "optB88-vdW": -0.24, "RPBE": -0.22}, {"member": "RhAl(110)", "rev-vdW-DF2": -0.07, "r²SCAN+rVV10": -0.07, "optB88-vdW": 0.02, "RPBE": 0.06}, {"member": "Ru(0001)", "rev-vdW-DF2": -0.37, "r²SCAN+rVV10": -0.37, "optB88-vdW": -0.3, "RPBE": -0.29}, {"member": "RuAl(100)", "rev-vdW-DF2": 0.45, "r²SCAN+rVV10": 0.68, "optB88-vdW": 0.35, "RPBE": 0.45}, {"member": "RuAl(110)", "rev-vdW-DF2": -0.7, "r²SCAN+rVV10": -0.88, "optB88-vdW": -0.55, "RPBE": -0.59}, {"member": "ScSi(010)", "rev-vdW-DF2": 0.26, "r²SCAN+rVV10": 0.28, "optB88-vdW": 0.25, "RPBE": 0.3}, {"member": "TaSi₂(10-12)", "rev-vdW-DF2": 0.21, "r²SCAN+rVV10": 0.21, "optB88-vdW": 0.22, "RPBE": 0.33}, {"member": "TiN(100)", "rev-vdW-DF2": 1.05, "r²SCAN+rVV10": 1.1, "optB88-vdW": 1.01, "RPBE": 1.11}, {"member": "TiSi(210)", "rev-vdW-DF2": 0.1, "r²SCAN+rVV10": 0.16, "optB88-vdW": 0.2, "RPBE": 0.38}, {"member": "Ti₅Si₃(0001)", "note": "N(CH3)2* has no spin in r²SCAN+rVV10, which would make the slab a stronger magnet. Its energy includes rev-vdW-DF2's change with spin less the clean slab's, of -0.04 eV. N(CH3)2* had the program's warning on its electronic state: unconfirmed state. CH3NCH2* has no spin in r²SCAN+rVV10, which would make the slab a stronger magnet. Its energy includes rev-vdW-DF2's change with spin less the clean slab's, of -0.02 eV. CH3NCH2* had the program's warning on its electronic state: unconfirmed state. H* has no spin in r²SCAN+rVV10, which would make the slab a stronger magnet. Its energy includes rev-vdW-DF2's change with spin less the clean slab's, of -0.03 eV. H* had the program's warning on its electronic state: changed order, unconfirmed state.", "rev-vdW-DF2": -1.29, "r²SCAN+rVV10": -1.33, "optB88-vdW": -1.24, "RPBE": -1.05}, {"member": "W(110)", "rev-vdW-DF2": -0.93, "r²SCAN+rVV10": -1.16, "optB88-vdW": -0.8, "RPBE": -0.86}, {"member": "ZrSi₂(021)", "rev-vdW-DF2": 0.3, "r²SCAN+rVV10": 0.22, "optB88-vdW": 0.32, "RPBE": 0.37}, {"member": "hexagonal MoSi₂(10-11)", "rev-vdW-DF2": -0.11, "r²SCAN+rVV10": -0.21, "optB88-vdW": -0.16, "RPBE": 0.12}, {"member": "tetragonal MoSi₂(110)", "rev-vdW-DF2": -0.34, "r²SCAN+rVV10": -0.47, "optB88-vdW": -0.27, "RPBE": 0.01}, {"member": "tetragonal MoSi₂(112)", "rev-vdW-DF2": 0.32, "r²SCAN+rVV10": 0.26, "optB88-vdW": 0.31, "RPBE": 0.48}, {"member": "tetragonal WSi₂(112)", "note": "CH3NCH2* moves an atom of the slab by 1.35 Å, so it doesn't simply lie on the face as that was cut.", "rev-vdW-DF2": 0.25, "r²SCAN+rVV10": 0.22, "optB88-vdW": 0.2, "RPBE": 0.4}, {"member": "β-Mo₂N(001)", "rev-vdW-DF2": -0.66, "r²SCAN+rVV10": -0.59, "optB88-vdW": -0.51, "RPBE": -0.36}, {"member": "γ-TiAl(110)", "rev-vdW-DF2": 0.08, "r²SCAN+rVV10": 0.04, "optB88-vdW": 0.16, "RPBE": 0.51}, {"member": "δ-Ni₂Si(100)", "rev-vdW-DF2": 0.38, "r²SCAN+rVV10": 0.4, "optB88-vdW": 0.43, "RPBE": 0.11}, {"member": "ε-TaN(10-11)", "rev-vdW-DF2": -1.17, "r²SCAN+rVV10": -1.27, "optB88-vdW": -1.09, "RPBE": -0.79}, {"member": "η₂-CuAl(001)", "rev-vdW-DF2": 0.13, "r²SCAN+rVV10": 0.24, "optB88-vdW": 0.02, "RPBE": 0.24}, {"member": "θ-CuAl₂(001)", "rev-vdW-DF2": -0.22, "r²SCAN+rVV10": -0.14, "optB88-vdW": -0.31, "RPBE": -0.16}, {"member": "θ-CuAl₂(101)", "rev-vdW-DF2": 0.49, "r²SCAN+rVV10": 0.46, "optB88-vdW": 0.47, "RPBE": 0.62}]}, {"quantity": "the barrier, as the rise from the reactants to the highest of them, the top and the products, in eV", "methods_and_checks": ["Plane-wave PAW DFT. rev-vdW-DF2 made the structures and vibrations, from starts that learned potentials proposed, and r²SCAN+rVV10, optB88-vdW and RPBE are single points on those structures. optB88-vdW is close kin to rev-vdW-DF2, so their agreement shows little, and RPBE has no dispersion, so it binds large fragments too weakly. A star marks what is adsorbed. Each fragment is alone in its cell on a clean face, where a film that grows is crowded and rough. Energies are electronic, with no zero-point energy unless they say so. Against 15 barriers of small molecules on Ru, Rh, Ir and NiAl, derived from measurements (three are those of functionals that match molecular beams, one of them RPBE), the mean absolute error was 0.41 eV (46% of the mean size) in rev-vdW-DF2, 0.50 (55%) in r²SCAN+rVV10, 0.35 (39%) in optB88-vdW and 0.16 (18%) in RPBE. On average rev-vdW-DF2 put the 7 from the gas 0.56 eV (77%) too low, the 5 splittings on the surface 0.29 eV (31%) too low and the 3 recombinations 0.28 eV (22%) too high. In rev-vdW-DF2, 29 differences between them of over 0.2 eV (0.87 on average) were 58% off, and 86% had the right sign. So rev-vdW-DF2 missed our pass mark (0.2 eV and 25%, with differences under 50% off and 85% right in sign). RPBE met it. Trends between faces are barely tested. No measured case had a halogen, a precursor or a large ligand, or was on Mo or a silicide."], "members": [{"member": "Al₃Sc(111)", "rev-vdW-DF2": 0.77, "r²SCAN+rVV10": 0.83, "optB88-vdW": 0.81, "RPBE": 0.92}, {"member": "Al₃Ta(110)", "rev-vdW-DF2": 1.4, "r²SCAN+rVV10": 1.51, "optB88-vdW": 1.36, "RPBE": 1.33}, {"member": "Al₃Ti(110)", "rev-vdW-DF2": 1.24, "r²SCAN+rVV10": 1.33, "optB88-vdW": 1.31, "RPBE": 1.48}, {"member": "C49-TiSi₂(021)", "rev-vdW-DF2": 1.37, "r²SCAN+rVV10": 1.45, "optB88-vdW": 1.43, "RPBE": 1.5}, {"member": "C54-TiSi₂(111)", "rev-vdW-DF2": 1.2, "r²SCAN+rVV10": 1.29, "optB88-vdW": 1.29, "RPBE": 1.38}, {"member": "C54-TiSi₂(131)", "rev-vdW-DF2": 1.08, "r²SCAN+rVV10": 1.05, "optB88-vdW": 1.2, "RPBE": 1.47}, {"member": "CoAl(110)", "rev-vdW-DF2": 0.3, "r²SCAN+rVV10": 0.29, "optB88-vdW": 0.38, "RPBE": 0.38}, {"member": "CoSi(100)", "rev-vdW-DF2": 0.79, "r²SCAN+rVV10": 0.74, "optB88-vdW": 0.9, "RPBE": 0.93}, {"member": "CoSi₂(110)", "r²SCAN+rVV10": 1.14, "optB88-vdW": 1.27, "RPBE": 1.19}, {"member": "CoSi₂(111)", "rev-vdW-DF2": 1.22, "r²SCAN+rVV10": 1.34, "optB88-vdW": 1.19, "RPBE": 1.15}, {"member": "CsCl-type RuSi(110)", "rev-vdW-DF2": 0.7, "r²SCAN+rVV10": 0.69, "optB88-vdW": 0.87, "RPBE": 0.89}, {"member": "Cu(111)", "rev-vdW-DF2": 1.01, "r²SCAN+rVV10": 1.03, "optB88-vdW": 1.05, "RPBE": 1.0}, {"member": "D0₂₃-ZrAl₃(110)", "rev-vdW-DF2": 1.55, "r²SCAN+rVV10": 1.67, "optB88-vdW": 1.49, "RPBE": 1.46}, {"member": "HfN(100)", "rev-vdW-DF2": 0.8, "r²SCAN+rVV10": 0.85, "optB88-vdW": 0.78, "RPBE": 0.99}, {"member": "HfSi(210)", "rev-vdW-DF2": 0.87, "r²SCAN+rVV10": 0.95, "optB88-vdW": 0.95, "RPBE": 1.19}, {"member": "Ir(111)", "rev-vdW-DF2": 0.39, "r²SCAN+rVV10": 0.35, "optB88-vdW": 0.48, "RPBE": 0.46}, {"member": "IrAl(110)", "rev-vdW-DF2": 0.39, "r²SCAN+rVV10": 0.3, "optB88-vdW": 0.51, "RPBE": 0.48}, {"member": "IrSi(011)", "rev-vdW-DF2": 0.67, "r²SCAN+rVV10": 0.65, "optB88-vdW": 0.73, "RPBE": 0.82}, {"member": "MnP-type RhSi(011)", "rev-vdW-DF2": 0.82, "r²SCAN+rVV10": 0.86, "optB88-vdW": 0.84, "RPBE": 0.95}, {"member": "Mo(110)", "rev-vdW-DF2": 0.67, "r²SCAN+rVV10": 0.65, "optB88-vdW": 0.78, "RPBE": 0.76}, {"member": "Mo(111)", "rev-vdW-DF2": 0.61, "r²SCAN+rVV10": 0.66, "optB88-vdW": 0.68, "RPBE": 0.64}, {"member": "Mo(321)", "rev-vdW-DF2": 0.49, "r²SCAN+rVV10": 0.48, "optB88-vdW": 0.56, "RPBE": 0.57}, {"member": "Mo₃Si(110)", "rev-vdW-DF2": 0.94, "r²SCAN+rVV10": 1.01, "optB88-vdW": 1.02, "RPBE": 1.06}, {"member": "Mo₅Si₃(110)", "rev-vdW-DF2": 1.46, "r²SCAN+rVV10": 1.46, "optB88-vdW": 1.58, "RPBE": 1.4}, {"member": "NbSi₂(10-12)", "rev-vdW-DF2": 1.36, "r²SCAN+rVV10": 1.52, "optB88-vdW": 1.45, "RPBE": 1.46}, {"member": "NiAl(100)", "rev-vdW-DF2": 0.85, "r²SCAN+rVV10": 0.9, "optB88-vdW": 0.83, "RPBE": 0.82}, {"member": "NiAl(110)", "rev-vdW-DF2": 0.82, "r²SCAN+rVV10": 0.73, "optB88-vdW": 0.93, "RPBE": 0.99}, {"member": "NiSi(010)", "rev-vdW-DF2": 0.71, "r²SCAN+rVV10": 0.68, "optB88-vdW": 0.71, "RPBE": 0.66}, {"member": "NiSi(111)", "rev-vdW-DF2": 0.92, "r²SCAN+rVV10": 0.93, "optB88-vdW": 0.95, "RPBE": 1.03}, {"member": "NiSi₂(111)", "rev-vdW-DF2": 0.97, "r²SCAN+rVV10": 1.0, "optB88-vdW": 0.99, "RPBE": 1.03}, {"member": "Ni₂Al₃(10-11)", "rev-vdW-DF2": 1.07, "r²SCAN+rVV10": 1.13, "optB88-vdW": 1.03, "RPBE": 1.1}, {"member": "Pt(111)", "rev-vdW-DF2": 0.41, "r²SCAN+rVV10": 0.45, "optB88-vdW": 0.42, "RPBE": 0.36}, {"member": "PtSi(011)", "rev-vdW-DF2": 0.76, "r²SCAN+rVV10": 0.76, "optB88-vdW": 0.81, "RPBE": 0.86}, {"member": "Rh(111)", "rev-vdW-DF2": 0.45, "r²SCAN+rVV10": 0.46, "optB88-vdW": 0.54, "RPBE": 0.53}, {"member": "RhAl(110)", "rev-vdW-DF2": 0.59, "r²SCAN+rVV10": 0.58, "optB88-vdW": 0.69, "RPBE": 0.69}, {"member": "Ru(0001)", "rev-vdW-DF2": 0.41, "r²SCAN+rVV10": 0.44, "optB88-vdW": 0.49, "RPBE": 0.46}, {"member": "RuAl(100)", "r²SCAN+rVV10": 1.28, "optB88-vdW": 1.17, "RPBE": 1.16}, {"member": "RuAl(110)", "rev-vdW-DF2": 0.27, "r²SCAN+rVV10": 0.25, "optB88-vdW": 0.36, "RPBE": 0.33}, {"member": "ScSi(010)", "rev-vdW-DF2": 0.97, "r²SCAN+rVV10": 1.07, "optB88-vdW": 1.0, "RPBE": 1.15}, {"member": "TaSi₂(10-12)", "rev-vdW-DF2": 1.52, "r²SCAN+rVV10": 1.64, "optB88-vdW": 1.57, "RPBE": 1.57}, {"member": "TiN(100)", "note": "On a rigid slab the saddle has no imaginary mode, so its lowest one is left out of the rates.", "rev-vdW-DF2": 1.05, "r²SCAN+rVV10": 1.1, "optB88-vdW": 1.01, "RPBE": 1.14}, {"member": "TiSi(210)", "rev-vdW-DF2": 0.96, "r²SCAN+rVV10": 1.05, "optB88-vdW": 1.04, "RPBE": 1.08}, {"member": "Ti₅Si₃(0001)", "note": "The saddle's mode hardly changes the reacting C–H distance, so it's mainly another motion, such as a turn, a slide or an approach to the slab. N(CH3)2* has no spin in r²SCAN+rVV10, which would make the slab a stronger magnet. Its energy includes rev-vdW-DF2's change with spin less the clean slab's, of -0.04 eV. N(CH3)2* had the program's warning on its electronic state: unconfirmed state. CH3NCH2* has no spin in r²SCAN+rVV10, which would make the slab a stronger magnet. Its energy includes rev-vdW-DF2's change with spin less the clean slab's, of -0.02 eV. CH3NCH2* had the program's warning on its electronic state: unconfirmed state. H* has no spin in r²SCAN+rVV10, which would make the slab a stronger magnet. Its energy includes rev-vdW-DF2's change with spin less the clean slab's, of -0.03 eV. H* had the program's warning on its electronic state: changed order, unconfirmed state. On a rigid slab the saddle has no imaginary mode, so its lowest one is left out of the rates. The top has no spin in r²SCAN+rVV10, which would make the slab a stronger magnet. Its energy includes rev-vdW-DF2's change with spin less the clean slab's, of -0.03 eV. The top had the program's warning on its electronic state: unconfirmed state.", "rev-vdW-DF2": 0.78, "r²SCAN+rVV10": 0.81, "optB88-vdW": 0.8, "RPBE": 0.86}, {"member": "W(110)", "rev-vdW-DF2": 0.49, "r²SCAN+rVV10": 0.49, "optB88-vdW": 0.57, "RPBE": 0.54}, {"member": "ZrSi₂(021)", "rev-vdW-DF2": 1.29, "r²SCAN+rVV10": 1.4, "optB88-vdW": 1.35, "RPBE": 1.42}, {"member": "hexagonal MoSi₂(10-11)", "rev-vdW-DF2": 1.08, "r²SCAN+rVV10": 1.1, "optB88-vdW": 1.04, "RPBE": 1.12}, {"member": "tetragonal MoSi₂(110)", "rev-vdW-DF2": 0.93, "r²SCAN+rVV10": 0.98, "optB88-vdW": 0.94, "RPBE": 1.0}, {"member": "tetragonal MoSi₂(112)", "rev-vdW-DF2": 1.15, "r²SCAN+rVV10": 1.2, "optB88-vdW": 1.17, "RPBE": 1.32}, {"member": "tetragonal WSi₂(112)", "note": "CH3NCH2* moves an atom of the slab by 1.35 Å, so it doesn't simply lie on the face as that was cut.", "rev-vdW-DF2": 1.16, "r²SCAN+rVV10": 1.2, "optB88-vdW": 1.19, "RPBE": 1.34}, {"member": "β-Mo₂N(001)", "rev-vdW-DF2": 0.49, "r²SCAN+rVV10": 0.54, "optB88-vdW": 0.58, "RPBE": 0.7}, {"member": "γ-TiAl(110)", "rev-vdW-DF2": 1.21, "r²SCAN+rVV10": 1.27, "optB88-vdW": 1.28, "RPBE": 1.42}, {"member": "δ-Ni₂Si(100)", "rev-vdW-DF2": 0.81, "r²SCAN+rVV10": 0.86, "optB88-vdW": 0.85, "RPBE": 0.67}, {"member": "ε-TaN(10-11)", "rev-vdW-DF2": 0.94, "r²SCAN+rVV10": 1.02, "optB88-vdW": 1.0, "RPBE": 1.09}, {"member": "η₂-CuAl(001)", "rev-vdW-DF2": 0.82, "r²SCAN+rVV10": 0.82, "optB88-vdW": 0.81, "RPBE": 0.82}, {"member": "θ-CuAl₂(001)", "rev-vdW-DF2": 0.96, "r²SCAN+rVV10": 1.19, "optB88-vdW": 0.91, "RPBE": 0.89}, {"member": "θ-CuAl₂(101)", "rev-vdW-DF2": 1.55, "r²SCAN+rVV10": 1.64, "optB88-vdW": 1.54, "RPBE": 1.59}]}]}